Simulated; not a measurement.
{"formula": "LiGdNiSn", "space_group": "F-43m", "property": "altermagnetism and spin splitting", "method": {"name": "r²SCAN", "program": "dft", "known_error": "Its classing of a given order agreed with a second analysis for all 137 antiferromagnets in our tests, so it is as sure as the calculated order and structure."}, "notes": ["In the calculated order, spins are opposed in half of the Gd–Gd pairs at 4.64 Å and in all at 6.56 Å. The real crystal's pattern can be another.", "The values leave out spin–orbit coupling.", "The remaining notes are on the crystal's structure and ground state.", "In an intermetallic compound, boride, carbide or silicide of a transition metal, the gap in r²SCAN can be too wide as well as too narrow.", "r²SCAN can choose the wrong magnetic order, or give one to a crystal that really has none."], "structure": {"cell": {"a": 6.564}, "sites": [["Li", "4a", 0, 0, 0], ["Gd", "4c", 0.25, 0.25, 0.25], ["Ni", "4b", 0.5, 0.5, 0.5], ["Sn", "4d", 0.75, 0.75, 0.75]], "relaxed_in": "r²SCAN", "starting_structure": "a calculated one from the Open Quantum Materials Database"}, "values": {"is_altermagnet": false, "largest_spin_moment_within_a_sphere_μB": 7.09}, "ground_state": {"method": "r²SCAN", "program": "dft", "energy_above_hull_meV_per_atom": 0, "magnetic_order": "antiferromagnetic"}, "notes_on_the_results": {"notes": ["It isn't an altermagnet, since a translation takes one spin's atoms to the other's, which makes the two spins' bands the same at every k-point. None of the orders that were searched is one."]}}